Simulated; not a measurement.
{"compound": "V(C16H22Si2)", "formula": "C16H22Si2V", "g_per_mol": 321.5, "ligands_with_charges_guessed_from_their_bond_lengths": {"C16H22Si2": "C[Si](C)(c1ccccc1)[Si](C)(C)c1ccccc1, bound by 12 C"}, "crystal": "The start is a measured structure (at 100 K, Holger Braunschweig et al., 2008, doi:10.1021/ja802034p; COD 4108227). As it's used here, it's in Pnma and is made of molecules, with 4 C16H22Si2V in a primitive cell.", "method": "Plane-wave PAW DFT in VASP 6.6.1, at 520 eV, without spin–orbit coupling. rev-vdW-DF2 relaxed the crystal, with its cell and in its starting symmetry unless a mode at Γ proved clearly unstable, and the free molecule. r²SCAN-D4, r²SCAN+rVV10 and, in all but the dearest crystals, PBE0-D4 are single points on those structures. The compound is taken to stay this crystal and to evaporate whole: melting, other crystal forms, the loss of a ligand and decomposition weren't calculated, so a value doesn't show that it can be sublimed. Each molecule is in a cube that keeps it over 9 Å from its images, with a dipole correction. The crystal's k-mesh is 2×2×2 for its energies, in a primitive cell of 9.8×11.8×13.2 Å, and repeats over at least 10.5 Å for its relaxation. PBE0's exact exchange is cut off at 7 Å in both phases. No larger or smaller molecule was tried in the vapour. Its vibrations weren't calculated, so it has no vapour pressure, and the crystal's stability is untested.", "known_errors": ["In a check against measurements, rev-vdW-DF2 met our marks for enthalpies and temperatures, but missed our mark for changes between like compounds. They're mostly halides, carbonyls, cyclopentadienyls and β-diketonates, with no amide or alkoxide. Some vibrations, single points and gases' shapes were redone after its first scores.", "On 69 measured crystals the enthalpy's mean error was 13% in rev-vdW-DF2, 13% in r²SCAN-D4, 19% in r²SCAN+rVV10 and 11% in PBE0-D4, with biases of +8%, +3%, +17% and +3%. Part of that is the measurements', as two of one compound differ by 13% on average, in the 39 that have several. In rev-vdW-DF2 the change between 92 like pairs was off by 14 kJ/mol (81% of its mean size), with the right sign in 40 of the 53 changes of 10 kJ/mol or more.", "On 29, the kelvins at which a measured pressure is reached were off by 8%, 12%, 8% and 12%, in that order of methods, and the pressures by a mean 1.0, 1.6, 1.0 and 1.7 powers of ten. For the 16 metal-organics, hypothetical packings included, log10 of the calculated pressure over the measured one averaged +1.2, +1.9, +0.1 and +2.4, and 9 M(acac)3's entropies of sublimation were 12 to 20% too high, which r²SCAN+rVV10's high enthalpies offset.", "Hypothetical packings were off by 24% in 25 enthalpies and 15% in 6 temperatures, in rev-vdW-DF2. The worst temperature, ZrBr4's, was off by -44%.", "A second DFT program, our DFT code, repeated 44 early crystals' static energies on the same structures. It differed by a mean 1.5% in r²SCAN+rVV10, but was always lower in rev-vdW-DF2: by 4 to 7% for compounds with carbon, and by up to 18% for halides.", "In small crystals, 680 eV (six tested) or finer grids (five) moved the static energies by 0.6% at most. Another 3 Å on the least vacuum and the mesh's least repeat (eleven) moved them by up to 0.3%, or 2% in SbI3. A larger cell for the vibrations moved six crystals' entropies by up to 1.6%, and their lowest optical modes by up to 7%, but in 39 whose first cell had forces of over 0.04 eV/Å it moved the entropy by up to 6%, and in 17 of those a low mode by 10 to 58%. ", "For a random 30 early molecules of over 35 atoms, a longer search of the gas's shapes, from another seed, gained at most 0.6 kJ/mol (0.3% of the static energy). "], "spin": {"net_unpaired_electrons": "1", "about": "The lowest that was found in r²SCAN, for the molecule in its starting shape. It's held in both phases, with the crystal's molecules parallel.", "others_in_kJ_per_mol_above_it": {"3": 186}}, "sublimation": [{"change": "V(C16H22Si2), crystal → V(C16H22Si2), gas", "static_energy_kJ_per_mol": {"rev-vdW-DF2": 126.6, "r²SCAN-D4": 113.6, "r²SCAN+rVV10": 130.6, "PBE0-D4": 111.2, "range": "19.4 kJ/mol, 16% of their mean size"}, "enthalpy_at_298_K_kJ_per_mol_guessed_as_2RT_less": {"rev-vdW-DF2": 121.6, "r²SCAN-D4": 108.6, "r²SCAN+rVV10": 125.6, "PBE0-D4": 106.2, "range": "19.4 kJ/mol, 17% of their mean size"}}], "parts_of_the_first_static_energy_kJ_per_mol": {"parting_the_rigid_molecules_in_rev-vdW-DF2": 129.2, "their_relaxing_in_the_gas_in_rev-vdW-DF2": -2.6, "the_D4_term_of_r²SCAN-D4": 75.0, "the_D4_term_of_PBE0-D4": 121.7}, "in_rev-vdW-DF2": {"mean_bonds_Å": {"measured": {"V–C": 2.201}, "relaxed_crystal": {"V–C": 2.195}, "gas": {"V–C": 2.191}}, "crystal": {"density_g_per_cm3": 1.405, "short_contacts_between_molecules_Å": {"C···H": 2.67, "H···H": 2.24, "Si···H": 3.38}, "space_group": "Pnma", "hall_symbol": "-P 2ac 2n", "cell_Å_and_degrees": [13.195, 11.802, 9.761, 90.0, 90.0, 90.0], "fractional_sites": "V 0.5154 0.2500 0.1016; Si 0.7532 0.2500 0.9349; Si 0.6236 0.2500 0.7694; C 0.8345 0.1190 0.9224; C 0.6279 0.1191 0.6585; C 0.5380 0.2500 0.3253; C 0.3485 0.2500 0.0860; C 0.5740 0.1456 0.2710; C 0.3869 0.1458 0.0339; C 0.6455 0.1457 0.1613; C 0.4637 0.1458 0.9306; C 0.6815 0.2500 0.1032; C 0.5038 0.2500 0.8775; H 0.8849 0.1088 0.0117; H 0.8814 0.1248 0.8291; H 0.7890 0.0410 0.9140; H 0.5627 0.1146 0.5882; H 0.6296 0.0404 0.7194; H 0.6974 0.1212 0.5956; H 0.4811 0.2500 0.4063; H 0.2921 0.2500 0.1679; H 0.5452 0.0655 0.3111; H 0.3601 0.0657 0.0765; H 0.6704 0.0646 0.1187; H 0.4942 0.0646 0.8956"}, "gas": {"V(C16H22Si2)": {"search": "The learned potential OrbMol-v2 relaxed 16 shaken starts, with any groups turned, and no other isomer tried. DFT relaxed the shape that it has in the crystal's start, and the potential's lowest. The second ended lower, by 0.8 kJ/mol.", "ligand_atoms_at_bonding_distance": "V has 12 C", "dipole_D_in_r²SCAN": 0.04, "structure_Å": "V -0.972 -0.952 -0.006; Si 1.511 1.239 1.176; Si 1.278 1.491 -1.160; C 3.287 0.977 1.766; C 0.752 2.683 2.128; C 2.711 0.706 -2.108; C 1.057 3.275 -1.741; C -1.281 -2.596 1.428; C -2.614 -1.217 -1.451; C 0.028 -2.697 0.883; C -1.705 -1.374 2.025; C -1.398 -1.663 -2.043; C -2.690 0.091 -0.898; C 0.902 -1.571 0.911; C -0.825 -0.254 2.061; C -0.259 -0.808 -2.067; C -1.546 0.941 -0.914; C 0.489 -0.321 1.490; C -0.302 0.504 -1.489; H 3.310 0.787 2.852; H 3.908 1.863 1.560; H 3.757 0.117 1.264; H -0.283 2.890 1.813; H 0.745 2.486 3.213; H 1.338 3.600 1.957; H 2.894 -0.334 -1.797; H 3.640 1.272 -1.928; H 2.520 0.710 -3.194; H 0.875 3.309 -2.828; H 0.205 3.761 -1.241; H 1.956 3.876 -1.526; H -1.969 -3.440 1.362; H -3.473 -1.887 -1.394; H 0.345 -3.619 0.393; H -2.719 -1.280 2.416; H -1.324 -2.677 -2.439; H -3.608 0.424 -0.412; H 1.884 -1.655 0.439; H -1.189 0.689 2.474; H 0.678 -1.189 -2.477; H -1.611 1.922 -0.437"}}}, "run_times": ["r²SCAN single point on a molecule, to choose its spin, in VASP, 2 runs (41 atoms): 119 to 260 s each on 16 vCPUs (Intel Xeon).", "rev-vdW-DF2 relaxation of a crystal and its cell in VASP (164 atoms): 3,552 s on 16 vCPUs (AMD EPYC).", "single points on a crystal, up to r²SCAN+rVV10, in VASP (164 atoms): 859 s on 16 vCPUs (AMD EPYC).", "single points on a crystal, up to PBE0, in VASP (164 atoms): 7,458 s on 32 vCPUs (AMD EPYC).", "rev-vdW-DF2 single point on a molecule in its crystal's shape, in VASP (41 atoms): 381 s on 16 vCPUs (Intel Xeon).", "a search of a molecule's shapes, with the learned potential OrbMol-v2 (41 atoms): 182 s on 8 vCPUs (AMD EPYC).", "rev-vdW-DF2 relaxation of a molecule in VASP, 2 runs (41 atoms): 1,271 to 1,355 s each on 16 vCPUs (AMD EPYC, Intel Xeon).", "single points on a molecule, up to r²SCAN+rVV10, in VASP (41 atoms): 1,802 s on 16 vCPUs (AMD EPYC).", "single points on a molecule, up to PBE0, in VASP (41 atoms): 954 s on 16 vCPUs (AMD EPYC)."]}